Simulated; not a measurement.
{"formula": "Rb2PbSnBr6", "space_group": "P2_1/c", "property": "electric field gradients and quadrupole couplings", "method": {"name": "r²SCAN+rVV10", "program": "dft", "known_error": "In our tests on 74 crystals, 83 quadrupole couplings of various elements lay typically 10% from the measured ones, and within 25% four times in five, though small ones can be far off."}, "notes": ["The gradients are for atoms at rest. Vzz is the tensor's principal value of largest size. A coupling is the size of eQVzz/h, for the isotope's tabulated quadrupole moment Q (Stone, IAEA, INDC(NDS)-0833, 2021). A site's number counts its element's sites in the structure's order.", "Spin–orbit coupling is left out, which can move the gradients at and beside Pb and Sn. In our tests it moved some heavy elements' by next to nothing, and Bi's in Bi₂Se₃ by over half.", "We haven't compared a gradient at Pb with measurement, so the known error doesn't cover it.", "The remaining notes are on the crystal's structure and ground state.", "Without spin–orbit coupling, the gap in r²SCAN+rVV10 of a compound of Pb, Bi or Po can be far wider than the real one, as it is in PbTe and Bi₂Te₃.", "With spin–orbit coupling a gap in r²SCAN+rVV10 is usually too narrow, so it needn't be nearer the real one than the gap without."], "structure": {"cell": {"a": 7.617, "b": 8.383, "c": 13.655, "beta": 123.76}, "sites": [["Rb", "4e", 0.2874, 0.0904, 0.7506], ["Pb", "2a", 0, 0, 0], ["Sn", "2d", 0.5, 0, 0.5], ["Br", "4e", 0.1463, 0.0236, 0.2527], ["Br", "4e", 0.2324, 0.6884, 0.0512], ["Br", "4e", 0.3754, 0.1932, 0.0518]], "relaxed_in": "r²SCAN+rVV10", "starting_structure": "a calculated one from the Alexandria database"}, "values": {"sites": {"Rb": {"Vzz_1e21_V_per_m2": -1.41, "asymmetry": 0.07, "isotope": "87Rb", "quadrupole_coupling_size_MHz": 4.55, "highest_NQR_line_MHz": 2.28}, "Pb": {"Vzz_1e21_V_per_m2": 2.77, "asymmetry": 0.43}, "Sn": {"Vzz_1e21_V_per_m2": 1.28, "asymmetry": 0.33}, "Br1": {"Vzz_1e21_V_per_m2": 19.5, "asymmetry": 0.27, "Vzz_axis": "at 15° to its shortest bond (to Sn)", "isotope": "79Br", "quadrupole_coupling_size_MHz": 145, "highest_NQR_line_MHz": 73.6}, "Br2": {"Vzz_1e21_V_per_m2": 18.9, "asymmetry": 0.06, "Vzz_axis": "at 20° to its shortest bond (to Sn)", "isotope": "79Br", "quadrupole_coupling_size_MHz": 141, "highest_NQR_line_MHz": 70.5}, "Br3": {"Vzz_1e21_V_per_m2": 18.9, "asymmetry": 0.05, "Vzz_axis": "at 14° to its shortest bond (to Sn)", "isotope": "79Br", "quadrupole_coupling_size_MHz": 141, "highest_NQR_line_MHz": 70.6}}}, "ground_state": {"method": "r²SCAN+rVV10", "program": "dft", "energy_above_hull_meV_per_atom": 25, "magnetic_order": "none"}, "notes_on_the_results": {"notes": ["By Löwdin's projections, Br1's p orbital along the axis of Vzz holds 1.67 electrons, and the two across it 1.92 each on average; Br2's p orbital along the axis of Vzz holds 1.68 electrons, and the two across it 1.92 each on average; Br3's p orbital along the axis of Vzz holds 1.68 electrons, and the two across it 1.92 each on average. These counts move charge from anions to cations, so they compare only between sites with like neighbours, and to about 0.03 electron. In our tests such counts followed large changes of a gradient, but not always those of about 10%."]}, "run_times": {"this_property": ["r²SCAN+rVV10 single point with electric field gradients (20 atoms, 60 k-points): 15 s on 16 vCPUs (Intel Xeon).", "r²SCAN+rVV10 single point (20 atoms, 60 k-points): 29 s on 16 vCPUs (Intel Xeon).", "Together these used 12 vCPU-minutes."]}}